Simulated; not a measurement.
{"what": "Modifying a surface, as before an etch: added HBr, on a rearranged form of bare β-Ga₂O₃(010)", "coverage": "7 HBr molecules in the cell, which is 5.1 per nm², or 7/2 for each (1×1) cell of the unreconstructed face", "series": "The coverage changes, through 1, 4, 7, 10 and 14 in the cell.", "method": "Plane-wave PAW DFT in our DFT code, with a smooth cutoff centred on 570 eV, a Γ-centred 2×2 mesh, a dipole correction, and Gaussian smearing of 0.02 eV, extrapolated to zero. Slabs and gases were relaxed in r²SCAN+rVV10. RPBE, rev-vdW-DF2 and HSE06 are single points on the r²SCAN+rVV10 structures and lattice, and of those only rev-vdW-DF2 has dispersion. The cell keeps the untreated lattice, so a modified layer can be strained. Energies have no zero-point, thermal or spin–orbit terms, and none is a barrier. Each slab's energy had a search for lower electronic states, spin-polarised ones included (a lighter one in HSE06). Each gas is the lowest of a few shapes, in each functional's own lowest spin, which needn't be the measured ground state.", "starting_surface": "Ga₄₈O₇₂, over 137.4 Å². The slab was cut from the bulk crystal, with 6 planes, of which the lowest 2 are held. Its back is bare and relaxed. All that, and any count in its name, describes the surface as it was first made. A further search with nothing added, on learned potentials and then in DFT, found a rearranged form, which is the start here. Its energy against the first, in eV a cell, is -1.19 in r²SCAN+rVV10, -2.11 in RPBE and -1.30 in rev-vdW-DF2. Back bonds broken: 10 Ga–O. New ones: 14 Ga–O. Atoms other than H, N, O, S and halogens that lie over 1.2 Å from the first places that they best match: 4 Ga (up to 4.7 Å). Its top, from which heights count, lies 1.4 Å above the first form's. A real surface needn't have this form.", "search": "Basin hopping with short anneals, on the learned potentials PET-MAD-XS and PET-MAD-S (1.6), which have no spin, tried 10,878 structures, with the added atoms on the surface, in its bonds and beneath it. From the lowest, 200 more were tried on another learned potential. The lowest from a search that began on the surface as it was first made was a start and a candidate too. The lowest structures at a neighbouring coverage (after a further search) and with other added elements were also tried here, first on a learned potential. The surface's own atoms could move, but none was added or lost. A structure didn't count if a molecule had come off (but for a hydride that hydrogen bonds hold), if two like added atoms had bonded, if one lay among the held atoms, or if it stood over 6 Å above the starting top. DFT calculated 21 of them and relaxed 13, with PET-MAD-S choosing the optimiser's steps. The lowest in this cell needn't be the real surface's form, nor one that it can reach.", "known_errors": "This surface's values haven't been checked against measurements. On elemental metals, r²SCAN+rVV10 overbound 14 measured adatoms by a mean 12% of their bonds (0.41 eV), and RPBE erred by 5%. Against nine measured enthalpies of reactions among main-group gases, the bare electronic energies were off by a mean 2% (0.16 eV) in r²SCAN+rVV10, 8% in RPBE, 5% in rev-vdW-DF2 and 2% in HSE06. Against four of tungsten's fluorides, which also lack spin–orbit coupling, r²SCAN+rVV10 overbound by a mean 7% (0.9 eV). Removal energies haven't been checked against measurements, and aren't etch rates. They can jump by several eV between coverages, with how well the hole heals. Of about 1,600 whose remaining atoms another calculation also reached, a fifth were over 10% lower with the rest in its lowest known form. RPBE's removal energies can be far below the others'. In one test each on Si, TiN and HfO₂, relaxing the slabs in RPBE at its own volume raised them by 1, 5 and 19% (up to 0.65 eV), which closed under a fifth of that difference. A second search, twice as hard and from another seed, ended over 0.05 eV a cell above or below the first in 3 of 78 plain overlayers, and in 33 of 76 rebuilt layers. Those 33 differed by a median 3% of the mean reaction energy (0.04 eV), and four by over 10%. On the same structures and one k-point, VASP differed from our DFT code by a mean 0.7% in both 173 reaction energies (0.01 eV) and 100 removal energies (0.03 eV). Lower structures can still have been missed. A rebuilt layer's shift of levels depends on the structure that its search ended in, which all the methods share. In 76 such layers a second search moved it by a mean 22% (0.24 eV) in r²SCAN+rVV10, and by up to 2 eV, with a change of sign. It moved 78 plain overlayers' shifts by a mean 4%, and seven of those by 0.05 to 0.5 eV.", "lowest_structure_in_r²SCAN+rVV10": "Back bonds broken in the cell: 14. Added atoms that lie beneath a neighbour, other than H on N, O or a halogen: 0. Atoms other than H, N, O, S and halogens that lie over 1.2 Å from the starting places that they best match: 4 Ga (up to 5.0 Å). Still whole: 0 of the 7 HBr. New bonds among the surface's own atoms: 10 Ga–O. These changes count from the rearranged start. Of the back bonds of the surface as it was first made it breaks fewer (none), so some may only undo that rearrangement.", "reaction_energies_eV (negative is downhill)": [{"reaction": "HBr(g) → HBr(surface, split or whole)", "mean_from_the_starting_surface": {"r²SCAN+rVV10": -2.37, "RPBE": -1.32, "rev-vdW-DF2": -2.04, "HSE06": -1.96}, "methods_on_its_sign": "they agree", "mean_from_4_to_7_in_the_cell": {"r²SCAN+rVV10": -2.09, "RPBE": -0.57, "rev-vdW-DF2": -1.74, "HSE06": -1.4}}], "taking_off_an_atom": {"about": "The energy to take one atom of the surface into the gas, alone or with ligands from within 5 Å. PET-MAD-S ranked up to 12 unlike atoms that have enough within that reach, mostly with only their own and the nearest others, and DFT relaxed what the easiest of those left behind. That had no further search, so each value is an upper bound on its reaction's energy in this cell. A lone atom was taken from a modified site. Bonds and moves are net changes, since a like atom can drop into the hole. Only these products were tried.", "from_this_surface": [{"leaves_as": "GaBr₃(g)", "its_unpaired_electrons_in_r²SCAN+rVV10": 0, "energy_eV": {"r²SCAN+rVV10": 4.34, "RPBE": 1.57, "rev-vdW-DF2": 3.6, "HSE06": 3.09}, "methods_on_the_sign": "they agree", "bonds_cut": {"Ga–O": 4, "Ga–Br": 2}, "net_bonds_gained_by_the_rest": {"Ga–O": 2}, "its_ligands": "It had 1 of its 3 ligands, and took 2 from other atoms.", "atoms_tried": 10, "largest_move_of_the_rest_Å": 1.56}, {"leaves_as": "H₂O(g)", "its_unpaired_electrons_in_r²SCAN+rVV10": 0, "energy_eV": {"r²SCAN+rVV10": 2.44, "RPBE": 1.19, "rev-vdW-DF2": 2.01, "HSE06": 1.99}, "methods_on_the_sign": "they agree", "bonds_cut": {"Ga–O": 2, "O–H": 1}, "net_bonds_gained_by_the_rest": {"Ga–O": 1}, "its_ligands": "It had 1 of its 2 ligands, and took 1 from other atoms.", "atoms_tried": 12, "largest_move_of_the_rest_Å": 1.22}]}, "the_modified_layer": {"about": "All in r²SCAN+rVV10, as means over each group. For the surface's own atoms, two numbers are the values before and after the modification. Bonds are judged by distance. A back bond joins two of the starting surface's atoms, other than H and terminal groups, and counts as broken once it's 25% longer or another atom has gone into it. ICOHP (more negative for a stronger covalent bond, and not a bond energy) and the bond order ICOBI come from our DFT code's own, still provisional projection, and compare only between bonds of the same elements. Bader's charges are left out where their basins are in doubt. Löwdin's depend on the projection, and show only trends.", "added_atoms": [{"atoms": "6 Br, bonded to 1 Ga", "height_over_those_Å": 2.12, "Bader_charge_e": -0.55, "Löwdin_charge_e": -0.21, "Br–Ga": {"length_Å": 2.351, "range_Å": [2.31, 2.41], "ICOHP_eV": -6.08, "ICOBI": 0.84}}, {"atoms": "1 Br, bonded to 2 Ga", "height_over_those_Å": 1.84, "Bader_charge_e": -0.44, "Löwdin_charge_e": 0.03, "Br–Ga": {"length_Å": 2.467, "ICOHP_eV": -4.47, "ICOBI": 0.65}}, {"atoms": "7 H, bonded to 1 O", "height_over_those_Å": 0.75, "Bader_charge_e": 0.62, "Löwdin_charge_e": 0.4, "H–O": {"length_Å": 0.984, "range_Å": [0.97, 1.06], "ICOHP_eV": -8.84, "ICOBI": 0.74}}], "lowest_and_highest_added_atom_over_the_starting_top_Å": [-1.28, 0.7], "mean_distance_to_the_nearest_like_added_atom_Å": {"Br": 3.91, "H": 3.71}, "the_surface's_atoms": [{"atoms": "8 Ga, bonded to 1 Br of the added atoms", "rise_Å": -0.21, "Bader_charge_e": [1.93, 1.85], "change_of_Löwdin_charge_e": -0.21, "back_bonds_an_atom": {"before": 4.5, "kept": 2.8, "broken": 1.8, "new": {"O": 0.8}}, "kept_back_bonds": {"to": "O", "length_Å": [1.978, 1.918], "ICOHP_eV": [-4.55, -5.02], "ICOBI": [0.495, 0.518]}}, {"atoms": "7 O, bonded to 1 H of the added atoms", "rise_Å": -0.86, "Bader_charge_e": [-1.26, -1.28], "change_of_Löwdin_charge_e": 0.08, "back_bonds_an_atom": {"before": 2.4, "kept": 1.1, "broken": 1.3, "new": {"Ga": 0.9}}, "kept_back_bonds": {"to": "Ga", "length_Å": [1.881, 1.891], "ICOHP_eV": [-5.88, -5.45], "ICOBI": [0.634, 0.551]}}], "broken_back_bonds_in_the_cell": 14}, "levels_eV": {"about": "The edges are the highest filled and lowest empty levels on the mesh, from the vacuum over the top face. The whole slab's are often states of its untreated back, so the upper half's take only levels with a third or more of their weight above about the starting slab's middle, and can jump by 1 eV or more as a level crosses that share. They are a thin slab's, which may be surface states, and aren't the bulk's ionisation energy or electron affinity.", "edges": {"r²SCAN+rVV10": {"before": {"whole_slab": [-7.34, -5.38], "upper_half": [-7.34, -4.66]}, "after": {"whole_slab": [-7.02, -4.86], "upper_half": [-7.31, -3.88]}}, "HSE06": {"before": {"whole_slab": [-8.12, -5.04], "upper_half": [-8.12, -4.31]}, "after": {"whole_slab": [-7.84, -4.51], "upper_half": [-7.84, -3.54]}}}, "rise_of_the_vacuum_level_over_the_held_atoms'_potential": {"r²SCAN+rVV10": -0.46, "RPBE": -0.41, "rev-vdW-DF2": -0.52, "HSE06": -0.47}}, "other_structures": {"others_that_r²SCAN+rVV10_relaxed_to_within_0.01_to_0.2_eV_a_cell": 3, "some_with_other_sites_or_bonds (which needn't be the next lowest)": [{"r²SCAN+rVV10_energy_above_this_one_eV_a_cell": 2.54, "added_atoms": "7 Br bonded to 1 Ga; 7 H bonded to 1 O. Broken bonds of the surface's own: 0."}]}, "structure": {"about": "Relaxed in r²SCAN+rVV10, in Cartesian Å, and without its 80 deepest atoms.", "cell": [[11.595, 0.0, 0.0], [-2.913, 11.854, 0.0], [0.0, 0.0, 27.0]], "added": ["Br 10.49 0.05 11.85", "Br 3.94 11.80 11.84", "Br 4.84 7.96 11.82", "Br 9.65 3.91 11.81", "Br 4.15 3.93 11.68", "Br -1.39 7.96 11.67", "Br -0.02 11.84 11.57", "H 6.21 1.98 10.52", "H 8.26 9.84 10.52", "H 5.47 5.59 10.50", "H 8.98 6.26 10.50", "H 0.43 2.26 10.45", "H 2.43 9.60 10.44", "H 1.64 5.96 9.88"], "others": ["Ga 10.06 1.05 9.82", "Ga 4.40 10.81 9.81", "Ga 4.13 1.08 9.73", "Ga -1.25 10.75 9.73", "O 0.21 5.99 9.71", "O 2.68 5.91 9.69", "O 8.61 5.88 9.68", "O 5.82 5.98 9.68", "O 5.77 1.95 9.66", "O 8.68 9.93 9.65", "Ga 5.59 7.93 9.60", "Ga 8.89 3.94 9.60", "O 0.01 2.09 9.60", "O 2.85 9.75 9.59", "O 8.55 2.04 9.57", "O 5.91 9.82 9.57", "Ga -0.24 7.77 9.56", "Ga 3.08 4.05 9.54", "O 0.15 9.63 9.52", "O 2.72 2.19 9.51", "Ga 0.02 4.94 8.25", "O -1.41 11.82 8.24", "O 4.28 0.02 8.24", "O 7.07 8.00 8.23", "O 4.34 11.79 8.23", "O 10.12 0.08 8.23", "O 7.39 3.86 8.23", "Ga 7.19 1.85 8.22", "Ga 7.27 10.02 8.22", "Ga 5.85 4.86 8.21", "Ga 8.62 7.00 8.21", "Ga 2.85 6.98 8.19", "Ga 1.37 1.92 8.18", "Ga 1.49 9.92 8.17", "O 10.03 4.01 8.11", "O 4.44 7.85 8.11", "O 1.58 3.91 8.11", "O 4.24 4.03 8.08", "O -1.38 7.85 8.07", "O 1.30 7.96 8.06"]}, "run_times": ["r²SCAN+rVV10 relaxation of the starting surface in our DFT code, with other functionals' single points, 2 runs (120 atoms): 892 to 924 s each on 16 vCPUs (AMD EPYC, Intel Xeon 6975P-C).", "r²SCAN+rVV10 relaxations of a gas in our DFT code, with other functionals' single points, 3 runs (2 to 4 atoms): 138 to 800 s each on 8 vCPUs (AMD EPYC, Intel Xeon).", "relaxations with the treatment undone, on the learned potential PET-MAD-S (1.6): 24 s on 16 vCPUs (AMD EPYC 9755).", "HSE06 single points in our DFT code, from r²SCAN+rVV10's states, 2 runs (120 to 130 atoms): 2,541 to 2,570 s each on 32 vCPUs (Intel Xeon).", "basin hopping on the learned potentials PET-MAD-XS and PET-MAD-S (1.6), 3 runs (134 atoms): 4,116 to 4,601 s each on 16 vCPUs (AMD EPYC).", "random changes to structures, with no calculation: 8 s on 4 vCPUs (AMD EPYC).", "relaxations with a learned potential, and not DFT, 2 runs (134 atoms): 2 to 29 s each on one shared H100.", "r²SCAN+rVV10 relaxations of a coverage's candidates in our DFT code, with other functionals' single points (134 atoms): 6,285 s on 16 vCPUs (Intel Xeon).", "r²SCAN+rVV10 relaxations of the surfaces that products leave behind, in our DFT code, with other functionals' single points (131 atoms): 2,725 s on 16 vCPUs (Intel Xeon)."]}